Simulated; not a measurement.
{"formula": "SrGaAlS4", "space_group": "P4/nbm", "property": "point defect", "of": {"defect": "N on S's site"}, "method": {"name": "HSE06 supercell at one k-point, with the atoms held where r²SCAN left them after a search in PBEsol, and corrected for its size", "program": "VASP 6.6.1, with our DFT code for the band gap and the permittivities, and pydefect 0.10.1 for the correction"}, "notes": ["Charges from +3 to −1 were calculated, in a supercell of 56 atoms whose images lie 11.9 Å apart. There, at one mean-value k-point, away from Γ, VASP relaxed 18 defect structures with PBEsol, and then, with r²SCAN, the best at each charge that the defect held. A relaxation stops, often at its first step in the second functional, once it is predicted to gain under 4 meV more in the first or 8 meV in the second, and that gain is counted. One that runs out of steps may have up to 50 meV left. The size correction (after Kumagai and Oba) uses a static permittivity of 7.9 to 9.5 by axis.", "Only the nearest neighbours are listed, so longer bonds may be left out.", "The remaining notes are on the crystal's structure and ground state.", "The gap in r²SCAN is typically 20 to 30% too narrow, by our tests."], "caution": "Some of these results are doubtful; see the notes after them.", "values": {"host_band_gap_eV": 3.74, "stable_charges": [3, 2, 1, 0, -1], "transition_levels": [{"charges": "+3/+2", "above_valence_band_eV": 0.41, "below_conduction_band_eV": 3.33}, {"charges": "+2/+1", "above_valence_band_eV": 0.74, "below_conduction_band_eV": 3.01}, {"charges": "+1/0", "above_valence_band_eV": 0.8, "below_conduction_band_eV": 2.95}, {"charges": "0/-1", "above_valence_band_eV": 1.42, "below_conduction_band_eV": 2.33}]}, "structure": {"origin_choice": 2, "cell": {"a": 7.487, "c": 5.948}, "sites": [["Sr", "2a", 0.25, 0.25, 0], ["Ga", "2d", 0.75, 0.25, 0.5], ["Al", "2c", 0.75, 0.25, 0], ["S", "8m", 0.0873, 0.9127, 0.2445]], "relaxed_in": "r²SCAN", "starting_structure": "a calculated one, made by putting other elements into a structure from the Materials Project or the Crystallography Open Database and relaxing it with the learned potential PET-OMat"}, "ground_state": {"method": "r²SCAN", "program": "our DFT code", "energy_above_hull_meV_per_atom": 21, "magnetic_order": "none"}, "notes_on_the_results": {"notes": ["VASP then ran HSE06 on five of the defect's structures and on the perfect cell, with the atoms held. Those are the states that were stable in r²SCAN or might become so, and the hybrid hasn't tested any other charge. The valence-band top is the perfect cell's highest level, moved by r²SCAN's step from its k-point to the true top, and the gap of 3.7 eV is HSE06's by our DFT code.", "As the Fermi level rises through the gap, the defect's charge goes from +3 to +2, then +1, then 0, then −1. (+3/+2) lies 0.41 eV above the valence-band top and 3.33 eV below the conduction-band bottom. (+2/+1) lies 0.74 eV above the valence-band top and 3.01 eV below the conduction-band bottom. (+1/0) lies 0.80 eV above the valence-band top and 2.95 eV below the conduction-band bottom. (0/−1) lies 1.42 eV above the valence-band top and 2.33 eV below the conduction-band bottom.", "Counting from the valence-band top, the study from r²SCAN's energies, in the same gap, has (+3/+2) at 0.22 eV; (+2/0) at 0.66 eV; (0/−1) at 1.42 eV.", "At a charge of −1, it has 1 Al at 1.83 Å, 1 Ga at 1.90 Å and 2 Sr at 2.63 Å, where S had 1 Al at 2.25 Å, 1 Ga at 2.30 Å and 2 Sr at 3.16 Å, and lies 0.4 Å off the site. At a charge of 0, with one unpaired electron and 84% of the atoms' spin on one N, it has 1 Al at 1.87 Å, 1 Ga at 1.93 Å and 1 Sr at 2.72 Å, where S had 1 Al at 2.25 Å, 1 Ga at 2.30 Å and 2 Sr at 3.16 Å (of which 1 Sr is now 3.74 Å away), and lies 0.6 Å off the site. At a charge of +1, it has 1 Al at 1.77 Å, 1 Ga at 1.80 Å and 1 S at 1.89 Å, where S had 1 Al at 2.25 Å, 1 Ga at 2.30 Å and 2 Sr at 3.16 Å (of which 2 Sr are now 3.83 to 4.06 Å away), and lies 1.4 Å off the site. At a charge of +2, with one unpaired electron and 95% of the atoms' spin on one N and one S, it has 1 S at 1.67 Å, 1 Al at 1.86 Å and 1 Ga at 1.94 Å, where S had 1 Al at 2.25 Å, 1 Ga at 2.30 Å and 2 Sr at 3.16 Å (of which 2 Sr are now 4.03 Å away), and lies 1.3 Å off the site, and one Ga atom has moved 1.3 Å off its site. At a charge of +3, it has 1 S at 1.67 Å, 1 Al at 1.82 Å and 1 Ga at 1.95 Å, where S had 1 Al at 2.25 Å, 1 Ga at 2.30 Å and 2 Sr at 3.16 Å (of which 2 Sr are now 3.87 to 4.53 Å away), and lies 1.5 Å off the site, and one S atom has moved 2.1 Å off its site, and two S have formed a bond of 2.13 Å.", "The charge +1 is stable by only 0.03 eV, which is within this method's error, so it may not be stable at all. HSE06 often makes so wide a gap too narrow, by a few tenths of an eV or, in the widest, by over 2 eV, so levels may lie further from one edge or both than is given, and one just inside the true gap may be missed."], "on_the_method": {"known_error": "Only two deep acceptors' levels were checked, which were 0.06 and 0.13 eV deeper than measured."}}, "run_times": {"this_property": ["Our DFT code, r²SCAN single point (14 atoms, 36 k-points): 10 s on 4 vCPUs (AMD EPYC).", "Our DFT code, HSE06 single point with band energies (14 atoms, 16 k-points, bands at 2 k-points): 41 s on 16 vCPUs (AMD EPYC).", "Our DFT code, r²SCAN single point with band energies (14 atoms, 54 k-points, bands at 4 k-points): 9 s on 4 vCPUs (AMD EPYC).", "Our DFT code, r²SCAN DFPT Γ-point phonons, permittivity and Born charges with their ground state (14 atoms, 36 k-points, further k-points of its own for the field's response): 23 s on 16 vCPUs (AMD EPYC).", "pydefect, finite-size charge corrections, 23 runs: 2 to 3 s each on 4 vCPUs (Intel Xeon), summing to 49 s.", "Its runs, timed or not, include those on the perfect crystal, and the semilocal search for the defect's structures."]}}